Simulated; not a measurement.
{"formula": "LiTbS2", "space_group": "R-3m", "property": "effective masses", "method": {"name": "r²SCAN without spin–orbit coupling or phonons, as the bare bands' conductivity masses, averaged over each edge's carriers at 300 K", "program": "Our DFT code and BoltzTraP2 26.3.1", "known_error": "We have no test with 4f electrons in the core, and in our tests against HSE06 with spin–orbit coupling, r²SCAN's mean masses were 8% off for the electrons of 12 semiconductors and 13% off for the holes of nine, which were mostly too light."}, "notes": ["A carrier's mass is the harmonic mean over directions.", "The distance to the next band is the least at one k-point, among the states within 0.1 eV of the edge.", "Real 4f levels, which are left out, can lie within the gap, and then take the place of a band edge.", "Coordinates of k are in the reciprocal axes of the conventional cell.", "The remaining notes are on the crystal's structure and ground state.", "Tb is calculated as trivalent, with its 4f electrons held in the core, so their moment and levels are left out. Its PAW file is pslibrary's, regenerated with an added f projector that was set by agreement with VASP.", "The gap in r²SCAN is usually too narrow, but the 4f levels that are left out, above all Pr's and Tb's, can really lie inside a wide gap, and make the real one narrower still."], "caution": "The crystal's structure or ground state is in some doubt; see the notes after the results.", "structure": {"cell": {"a": 3.925, "c": 18.534}, "sites": [["Li", "3a", 0, 0, 0], ["Tb", "3b", 0, 0, 0.5], ["S", "6c", 0, 0, 0.2501]], "relaxed_in": "r²SCAN", "starting_structure": "a calculated one from the Materials Project"}, "values": {"electron_mass_mₑ": 0.47, "electron_masses_by_direction_mₑ": {"in the ab plane": 0.44, "along c": 0.54}, "electron_density_of_states_mass_mₑ": 1.2, "effective_density_of_conduction_states_at_300_K_per_cm3": 3.2e+19, "conduction_bottom_at": "zone-boundary point k = (0, 0.5, 1)", "distance_to_the_next_conduction_band_eV": 3.12, "hole_mass_mₑ": 0.96, "hole_masses_by_direction_mₑ": {"in the ab plane": 2.2, "along c": 0.45}, "hole_density_of_states_mass_mₑ": 2.7, "effective_density_of_valence_states_at_300_K_per_cm3": 1.1e+20, "valence_top_at": "near k = (0.04, 0.01, 0)", "distance_to_the_next_valence_band_eV": 0.08}, "ground_state": {"method": "r²SCAN", "program": "our DFT code", "energy_above_hull_meV_per_atom": 0, "magnetic_order_without_4f_moments": "none"}, "notes_on_the_results": {"notes": ["The remaining notes are on the crystal's structure and ground state.", "Learned potentials relaxed some other structures of this formula and put them higher, and DFT didn't calculate them, so one may still be lower."]}, "run_times": {"this_property": ["Our DFT code, r²SCAN single point with band energies, 6 runs (4 atoms, 108 k-points): from 7 s (bands at 1 k-point) to 10 s (bands at 320 k-points) on 4 vCPUs (Intel Xeon), summing to 52 s.", "BoltzTraP2, band interpolation and Boltzmann transport (4 atoms, 4 bands, 577 irreducible k-points): 12 s on 4 vCPUs (AMD EPYC).", "Together these used 4.3 vCPU-minutes."]}}